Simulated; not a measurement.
{"formula": "Cd2SnGeP4", "space_group": "I-4", "property": "point defect", "of": {"defect": "C on P's site"}, "method": {"name": "DD-RSH-CAM supercell at one k-point, with the atoms held where r²SCAN left them after a search in PBEsol, and corrected for its size", "program": "VASP 6.6.1, with our DFT code for the band gap and the permittivities, and pydefect 0.10.1 for the correction", "known_error": "Four deep acceptors' levels were 0.4 to 1.2 eV deeper than measured."}, "notes": ["Only the nearest neighbours are listed, so longer bonds may be left out."], "caution": "Some of these results are doubtful; see the notes after them.", "structure": {"cell": {"a": 5.845, "c": 11.227}, "sites": [["Cd", "2a", 0, 0, 0], ["Cd", "2c", 0, 0.5, 0.25], ["Sn", "2b", 0, 0, 0.5], ["Ge", "2d", 0, 0.5, 0.75], ["P", "8g", 0.2293, 0.2649, 0.6309]], "relaxed_in": "r²SCAN", "starting_structure": "a calculated one from the Open Quantum Materials Database"}, "values": {"host_band_gap_eV": 1.43, "stable_charges": [0, -1], "transition_levels": [{"charges": "0/-1", "above_valence_band_eV": null, "below_conduction_band_eV": null}]}, "ground_state": {"method": "r²SCAN", "program": "our DFT code", "energy_above_hull_meV_per_atom": 4, "magnetic_order": "none"}, "notes_on_the_results": {"notes": ["Charges from +3 to −1 were calculated, in a supercell of 48 atoms whose images lie 10.8 Å apart. There, at one mean-value k-point, away from Γ, VASP relaxed 16 defect structures with PBEsol, and then, with r²SCAN, the best at each charge that the defect held. A relaxation stops, often at its first step in the second functional, once it is predicted to gain under 4 meV more in the first or 8 meV in the second, and that gain is counted. One that runs out of steps may have up to 50 meV left. The size correction (after Kumagai and Oba) uses a static permittivity of 13.4.", "VASP then ran DD-RSH-CAM on two of the defect's structures and on the perfect cell, with the atoms held. Those are the states that were stable in r²SCAN or might become so, and the hybrid hasn't tested any other charge. The valence-band top is the perfect cell's highest level, moved by r²SCAN's step from its k-point to the true top, and the gap of 1.4 eV is DD-RSH-CAM's by our DFT code. These values leave out spin–orbit coupling, which hardly changes the ground state's gap. DD-RSH-CAM's share of exact exchange falls from 100% at short range to 9% at long range, which is the inverse of the crystal's electronic permittivity, and is half way between at 0.4 Å.", "A carrier is widely spread in the hybrid. In so small a cell its exchange with itself and the size correction then make its level too deep, so that isn't settled. In our tests such acceptors came out 0.15 to 0.35 eV deeper than measured.", "As the Fermi level rises through the gap, the defect's charge goes from 0 to −1. (0/−1) isn't settled, and came out 0.08 eV above the valence-band top and 1.35 eV below the conduction-band bottom. No positive state was found to be stable in the gap.", "Counting from the valence-band top, the study from r²SCAN's energies, in HSE06's gap of 1.4 eV, has (0/−1) shallow, about 0.029 eV from the valence-band top by a hydrogen-like model.", "At a charge of −1, it has 1 Ge at 1.96 Å, 1 Sn at 2.17 Å and 2 Cd at 2.27 to 2.30 Å, where P had 1 Ge at 2.34 Å, 1 Sn at 2.52 Å and 2 Cd at 2.56 to 2.59 Å. At a charge of 0, with one unpaired electron, it has 1 Ge at 1.96 Å, 1 Sn at 2.17 Å and 2 Cd at 2.26 to 2.31 Å, where P had 1 Ge at 2.34 Å, 1 Sn at 2.52 Å and 2 Cd at 2.56 to 2.59 Å.", "At a charge of 0 a carrier has a wide orbital, which in so small a cell gains up to 0.17 eV too much by exchange with itself, so it may be bound that much less.", "The remaining notes are on the crystal's structure and ground state.", "At its size, the gap in r²SCAN is typically 20 to 40% too narrow, by our tests, and can be under half the real one."]}, "run_times": {"this_property": ["Our DFT code, r²SCAN DFPT permittivity and Born charges with their ground state (8 atoms, 128 k-points, further k-points of its own for the field's response): 2.2 min on 16 vCPUs (AMD EPYC).", "Our DFT code, RPA@r²SCAN dielectric matrix at one q-point with its ground state (8 atoms, 4 k-points, 800 empty bands, 150 eV screening cutoff): 14 s on 16 vCPUs (Intel Xeon).", "Our DFT code, DD-RSH-CAM single point (8 atoms, 75 k-points): 26 s on 16 vCPUs (AMD EPYC).", "Our DFT code, DD-RSH-CAM's screened stand-in single point with band energies (8 atoms, 75 k-points, bands at 3 k-points): 46 s on 16 vCPUs (AMD EPYC).", "Our DFT code, r²SCAN single point (8 atoms, 4×4×4 k-mesh): 6 s on 4 vCPUs (Intel Xeon 6975P-C).", "Our DFT code, HSE06 single point with band energies (8 atoms, 75 k-points, bands at 3 k-points): 63 s on 16 vCPUs (AMD EPYC).", "Our DFT code, r²SCAN single point with band energies (8 atoms, 5×5×5 k-mesh, bands at 4 k-points): 11 s on 4 vCPUs (AMD EPYC).", "Our DFT code, r²SCAN DFPT Γ-point phonons, permittivity and Born charges with their ground state (8 atoms, 128 k-points, further k-points of its own for the field's response): 97 s on 16 vCPUs (AMD EPYC).", "pydefect, finite-size charge corrections, 19 runs: 2 s each on 4 vCPUs, summing to 38 s.", "Its runs, timed or not, include those on the perfect crystal, and the semilocal search for the defect's structures."]}}